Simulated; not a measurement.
{"formula": "PrInO3", "space_group": "Pnma", "property": "point defect", "of": {"defect": "interstitial H"}, "method": {"name": "r²SCAN supercell at one k-point, searched from several starting structures in PBEsol, corrected for its size, and set against HSE06's band edges", "program": "VASP 6.6.1, with our DFT code for the band edges and the permittivity, and pydefect 0.10.1 for the correction", "known_error": "Hydrogen's levels were 0.07 eV from measured ones on average in eight semiconductors, though in wide gaps it came out deep where a shallow state is also seen; formation energies were 0.5 eV off for Schottky and Frenkel pairs, nearly all in halides, and a like calculation of neutral oxygen vacancies was 0.8 eV off."}, "notes": ["Charges from +1 to −1 were calculated, in a supercell of 80 atoms whose images lie 11.4 Å apart. There, at one mean-value k-point, away from Γ, VASP relaxed twelve defect structures with PBEsol, and then, with r²SCAN, the best at each charge that the defect held. A relaxation stops, often at its first step in the second functional, once it is predicted to gain under 4 meV more in the first or 8 meV in the second, and that gain is counted. One that runs out of steps may have up to 50 meV left. The size correction (after Kumagai and Oba) uses a static permittivity of 18 to 22 by axis.", "Aligned by the mean electrostatic potential, HSE06's valence-band top lies 0.67 eV below r²SCAN's, and its conduction-band bottom 0.14 eV above r²SCAN's, whose gap is 3.40 eV with the supercell's settings. The 4f electrons of Pr are held in the core, so any band edge, level or trapping that they would bring is left out. Unless it is said below, a deep level stays put while those edges move, so its depth changes by that edge's shift.", "The competing phases have Pr only as trivalent, so a real phase with another valence could raise the defect's least cost.", "Only its likeliest places were calculated, so a lower one may have been missed. Only the nearest neighbours are listed, so longer bonds may be left out. HSE06 often makes so wide a gap too narrow, by a few tenths of an eV or, in the widest, by over 2 eV, so levels may lie further from one edge or both than is given, and one just inside the true gap may be missed. The edges' error also passes into the formation energies of charged states, and of those with a shallow or localised carrier.", "The remaining notes are on the crystal's structure and ground state.", "Pr is calculated as trivalent, with its 4f electrons held in the core, so their moment and levels are left out. Its PAW file is pslibrary's, regenerated with an added f projector that was set by agreement with VASP.", "Pr's filled 4f level can really lie above the anions' bands, and narrow the gap greatly.", "The gap in r²SCAN is usually too narrow, unless a real 4f level lies inside it."], "caution": "The crystal's structure or ground state is in some doubt; see the notes after the results.", "structure": {"cell": {"a": 5.958, "b": 8.205, "c": 5.676}, "sites": [["Pr", "4c", 0.0606, 0.25, 0.4812], ["In", "4a", 0, 0, 0], ["O", "4c", 0.4526, 0.25, 0.6182], ["O", "8d", 0.1971, 0.5618, 0.6945]], "relaxed_in": "r²SCAN", "starting_structure": "a calculated one from the Materials Project"}, "values": {"host_band_gap_eV": 4.21, "stable_charges": [1, -1], "transition_levels": [{"charges": "+1/-1", "above_valence_band_eV": 3.85, "below_conduction_band_eV": 0.36}], "formation_energy_with_fermi_level_at_valence_band_top_eV": {"+1": -1.56, "-1": 6.14}, "formation_energy_with_fermi_level_in_mid_gap_eV": 0.54, "growth_for_these_energies": {"favours_the_defect": "most", "chemical_potentials_from_elements_at_0_K_eV": {"H": -0.71}, "in_equilibrium_with": ["H₂ gas at 1000 K and 1 bar"]}}, "ground_state": {"method": "r²SCAN", "program": "our DFT code", "energy_above_hull_meV_per_atom": 0, "magnetic_order_without_4f_moments": "none"}, "notes_on_the_results": {"notes": ["The level (+1/−1) takes more than one electron at once (negative U), and there the charge 0 lies 0.34 eV higher by a hydrogen-like estimate.", "At a charge of +1, it has 1 O at 0.97 Å. At a charge of −1, it has 2 In at 2.14 to 2.38 Å, 2 Pr at 2.22 to 2.39 Å and 3 O at 2.25 to 2.32 Å.", "H₂ is taken as no richer than at 1000 K and 1 bar, and all else is at 0 K. Steam and hydrogen's other gaseous compounds are counted only as solids at 0 K, so in a crystal that hydrogen reduces easily the true formation energy is higher. With the Fermi level less than 1.56 eV above the valence-band top its energy is below zero, so it would form until it had pushed the Fermi level back.", "The remaining notes are on the crystal's structure and ground state.", "Learned potentials relaxed some other structures of this formula and put them higher, and DFT didn't calculate them, so one may still be lower."]}, "run_times": {"this_property": ["Our DFT code, r²SCAN single point (20 atoms, 36 k-points): 7 s on 4 vCPUs (AMD EPYC 9R45).", "Our DFT code, HSE06 single point with band energies (20 atoms, 24 k-points, bands at 2 k-points): 57 s on 16 vCPUs (AMD EPYC).", "Our DFT code, r²SCAN single point with band energies (20 atoms, 64 k-points, bands at 4 k-points): 18 s on 4 vCPUs (Intel Xeon 6975P-C).", "Our DFT code, r²SCAN DFPT Γ-point phonons, permittivity and Born charges with their ground state (20 atoms, 36 k-points, 144-point k-mesh for the field's response in a reduced basis): 27 min on 4 vCPUs (Intel Xeon 6975P-C).", "pydefect, finite-size charge corrections, 13 runs: 2 to 3 s each on 4 vCPUs (AMD EPYC), summing to 29 s.", "Its runs, timed or not, include those on the perfect crystal, and any on an element, but not those behind its hull of competing phases."]}}